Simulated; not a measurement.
{"formula": "La8IrGe2", "space_group": "C2/m", "property": "Mössbauer parameters", "of": {"nucleus": "193Ir"}, "method": {"name": "r²SCAN", "program": "dft", "known_error": "These runs use the DFT code's usual PAW data, as the ground state did."}, "notes": ["The hyperfine field rests on the calculated magnetic order, leaves out its orbital and dipolar parts, which can be as large, and isn't given as a value. It has hardly been tested at this nucleus, and may be several times off.", "Spin–orbit coupling is left out, which can move the gradients at and beside Ir. In our tests it moved some heavy elements' by next to nothing, and Bi's in Bi₂Se₃ by over half.", "The gradients are those of the magnetic state, whose order, uneven filling of the orbitals or slight distortion can give a site a gradient or an asymmetry that the structure's symmetry forbids.", "Where the asymmetry is near 1, the signs and Vzz's axis say little."], "caution": "The crystal's structure or ground state is in some doubt; see the notes after the results.", "values": {"sites": {"Ir": {"isomer_shift_mm_per_s": 3.53, "quadrupole_splitting_mm_per_s": 1.85, "Vzz_1e21_V_per_m2": 10.5, "asymmetry": 0.96, "Vzz_axis": "along b", "contact_hyperfine_field_T": null}}}, "structure": {"cell": {"a": 18.943, "b": 4.369, "c": 8.804, "beta": 96.18}, "sites": [["La", "4i", 0.0963, 0, 0.5334], ["La", "4i", 0.1578, 0, -0.0014], ["La", "4i", 0.2839, 0, 0.6463], ["La", "4i", 0.5026, 0, 0.208], ["Ir", "2a", 0, 0, 0], ["Ge", "4i", 0.3211, 0, 0.2581]], "relaxed_in": "r²SCAN", "starting_structure": "a calculated one from the Alexandria database"}, "ground_state": {"method": "r²SCAN", "program": "dft", "energy_above_hull_meV_per_atom": null, "magnetic_order": "antiferromagnetic", "kind_of_order_is_decided_in_this_method": false}, "notes_on_the_results": {"notes": ["The parameters are for atoms at rest. Velocities are for the γ ray of 73 keV. The splitting has the sign of eQVzz, for the ground level's tabulated quadrupole moment Q of +751 mb (Stone, IAEA, INDC(NDS)-0833, 2021).", "At Ir the calculation gives a contact hyperfine field of zero.", "By Löwdin's projections in the DFT code, Ir's d orbitals hold 8.06 electrons, and dxy + dx²−y² − (dxz + dyz)/2 − dz² is +0.04, with z along the axis of Vzz. These counts move charge from anions to cations, so they compare only between sites with like neighbours, and to about 0.03 electron. A positive imbalance makes Vzz more positive, but uneven p orbitals, which aren't counted, often outweigh it.", "The isomer shift is against Ir metal, from the density at the nucleus by a straight line that is fitted to the measured shifts of 7 sites. So few sites make the known error itself unsure, and five of them are complex ions, which we calculated in salts of our own choice.", "The remaining notes are on the crystal's structure and ground state.", "The magnetic order is undecided, since the lowest states are too close to rank with confidence. DFT often gives a metal weak moments that the real one lacks, so this one's may not be real.", "We don't give the energy above the hull, which is in doubt."]}, "run_times": {"this_property": ["r²SCAN single point with electric field gradients (11 atoms, 576 k-points, spin-polarised): 12 min on 16 vCPUs (Intel Xeon).", "r²SCAN single point with electric field gradients on a coarser k-mesh as a check (11 atoms, 270 k-points, spin-polarised): 2.3 min on 16 vCPUs (Intel Xeon).", "r²SCAN single point (11 atoms, 270 k-points, spin-polarised): 15 min on 16 vCPUs (AMD EPYC).", "Together these used 7.9 vCPU-hours."]}}